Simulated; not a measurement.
{"formula": "YRh3B", "space_group": "Pm-3m", "property": "phonon-limited electrical resistivity", "method": {"name": "An attempt at harmonic phonons and their coupling to the electrons by linear response in r²SCAN, without spin–orbit coupling, and then at the Boltzmann equation, whose result our own script scales to the converged plasma energy", "program": "dft", "known_error": "In our tests it gave 0.35 to 1.6 times the measured resistivities of 37 compounds, and typically 0.85 times."}, "notes": ["The DFT code relaxed the crystal again in r²SCAN, where its volume is the same. Linear response gave its harmonic phonons and their coupling to the electrons, on a mesh that stands for a supercell 13 Å wide. The electrons' smearing of 0.4 eV, with which the phonons were calculated, can hide a weak charge-density wave. For the sums over the Fermi surface, the phonons and their coupling were interpolated onto a much denser mesh."], "caution": "Some of these results are doubtful; see the notes after them.", "structure": {"cell": {"a": 4.175}, "sites": [["Y", "1a", 0, 0, 0], ["Rh", "3c", 0, 0.5, 0.5], ["B", "1b", 0.5, 0.5, 0.5]], "relaxed_in": "r²SCAN", "starting_structure": "a measured one from the Crystallography Open Database"}, "values": {"resistivity_300K_microohm_cm": null}, "ground_state": {"method": "r²SCAN", "program": "dft", "energy_above_hull_meV_per_atom": 0, "magnetic_order": "ferromagnetic", "kind_of_order_is_decided_in_this_method": false}, "notes_on_the_results": {"notes": ["No value is given. The ground state has moments, which a run in PBEsol didn't keep, and this calculation is of the crystal without them.", "The run's numbers follow all the same. They may be far off.", "By the Boltzmann equation, phonons give a perfect crystal 23.9 μΩ cm at 300 K.", "Carriers, in r²SCAN: a plasma energy of 3.81 eV, 0.76 states per eV per atom at the Fermi level, and a root mean square speed of 0.33 × 10⁶ m/s. The density of states is averaged over much less than 0.1 eV, and a mean over that range differs from it.", "Scattering: λ = 0.28, and λ_tr = 0.31 with each collision counted by how much it turns the current. Half of λ_tr comes from phonons under 16.4 meV. The lifetime, by Drude's formula, is 14.2 fs.", "In μΩ cm, the resistivity is 1207 λ_tr over the square of the plasma energy in eV, times 0.94 for how fully 300 K excites the phonons, and times 0.99 for the rest: the current favours the states that scatter least, and the bands change within kT of the Fermi level. With only the temperature and the phonons' excitation changed, as in Ziman's formula, it rises by 0.366% per K at 300 K, and falls to 3.87 μΩ cm at 77 K, where that formula errs high. Half of the resistivity at 77 K comes from phonons under 15.0 meV.", "The mean free path, weighted by the current, is 6.81 nm. A square wire 8 nm wide along an edge of the cubic cell would have 43.0 μΩ cm, if its walls scatter every electron diffusely. Wires in other directions may differ: in our two tests on cubic metals, they gave up to 7% more in NiAl, and about twice as much in ReO₃.", "By Drude's formula, the resistivity is scaled from the plasma energy on the Fermi surface's mesh to the converged one. The mean free path isn't scaled, and its change with the mesh isn't given. With an eighth of the points on the mesh for the Fermi surface, the resistivity comes out within 1%, and the wire's differs by under 1%. The full mesh's density of states is within 3% of the converged one. The phonons' own mesh wasn't refined. The phonons were calculated directly at none of the wavevectors that would double the primitive cell, so an instability there could be missed.", "The Fermi level lies on a narrow peak, where the density of states is 25% above its mean over about 0.2 eV either way. The smeared phonons don't feel that peak, and scattering would wash it out, so λ may be too high.", "The remaining notes are on the crystal's structure and ground state.", "The magnetic order is undecided, since the lowest states are too close to rank with confidence. DFT often gives a metal weak moments that the real one lacks, so this one's may not be real."]}, "run_times": {"this_property": ["r²SCAN single point, 2 runs (5 atoms): 6 s (128 k-points) and 8 s (1,372 k-points) on 4 vCPUs (AMD EPYC).", "r²SCAN relaxation (5 atoms, 500 k-points, 3 steps): 7 s on 4 vCPUs (AMD EPYC).", "r²SCAN DFPT electron–phonon coupling with its ground state, Boltzmann resistivity and Eliashberg equations (5 atoms, 9×9×9 k-mesh, 3×3×3 q-mesh, 24×24×24 fine k- and q-mesh): 3.6 min on 16 vCPUs (AMD EPYC).", "Together these used 59 vCPU-minutes."]}}